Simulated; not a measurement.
{"formula": "Pt2AuIn", "space_group": "P4/mmm", "property": "orbital make-up of the electronic states", "method": {"name": "r²SCAN, with Löwdin's projections of the states", "program": "our DFT code", "known_error": "In our tests on 61 crystals, our DFT code and VASP agreed within 0.05 eV on a centre and 1 point on a share nine times in ten, but another choice of orbitals often changes a share by 10 to 60% of itself, and typically moves a centre by 0.1 eV, or by 0.3 for an early metal's d and 0.7 for a metal's p."}, "notes": ["Our DFT code projects the states on free atoms' orbitals, made orthogonal by Löwdin's method, and our own script averages over energy, so counts and shares are approximate.", "A shell's centre is the mean energy of the middle 80% of its filled states, over all its element's atoms, and its marks are the means around their 10% and 90% points. Its count includes its share of the bonds, so a formally empty shell has one too.", "Energies are from the Fermi level, and states are counted down to −12 eV, or −17 for In 5s and In 5p. A shell may have gaps between its marks, so its centre is a mean and needn't be a level. Weight in a distant band can pull a mark far out, and the centre too.", "Densities of states are of both spins, and are converged to about 5%, except beside narrow peaks and in dips. Those at the Fermi level are averaged over about 0.1 eV, so beside a steep edge they take in its tail.", "The rest of the states lies in shells that aren't named, such as most elements' outer s, or in no orbital, as between the atoms. Most metals' empty p shells aren't projected on, so their neighbours' counts and shares take in part of that weight.", "These states are calculated without spin–orbit coupling, which would split Au 5d, In 5p and Pt 5d."], "structure": {"cell": {"a": 4.13, "c": 3.929}, "sites": [["Pt", "2e", 0, 0.5, 0.5], ["Au", "1a", 0, 0, 0], ["In", "1c", 0.5, 0.5, 0]], "relaxed_in": "r²SCAN", "starting_structure": "a calculated one from the Alexandria database"}, "values": {"filled_shells": {"Pt 5d": {"electrons_per_atom": 9.1, "centre_eV": -2.97, "lower_mark_eV": -5.6, "upper_mark_eV": -1.1}, "Au 5d": {"electrons_per_atom": 9.6, "centre_eV": -4.74, "lower_mark_eV": -6.2, "upper_mark_eV": -2.1}, "In 5s": {"electrons_per_atom": 1.2, "centre_eV": -6.3, "lower_mark_eV": -9.2, "upper_mark_eV": -0.9}, "In 5p": {"electrons_per_atom": 2.1, "centre_eV": -4.82, "lower_mark_eV": -7.7, "upper_mark_eV": -1.6}}, "states_at_the_fermi_level_per_eV_per_atom": 0.2, "mean_states_per_eV_per_atom_in_ranges_from_the_fermi_level": {"−1.5 to 0 eV": 0.68, "−0.3 to 0 eV": 0.22, "0 to 0.3 eV": 0.12, "0 to 1.5 eV": 0.29}, "shares_at_the_fermi_level_percent": {"Pt 5d": 54, "In 5p": 19, "In 5s": 10, "Au 5d": 5, "the rest": 11}, "states_at_the_fermi_level_per_eV_per_atom_of_its_element": {"Pt 5d": 0.21, "Au 5d": 0.042, "In 5s": 0.082, "In 5p": 0.15}}, "ground_state": {"method": "r²SCAN", "program": "our DFT code", "energy_above_hull_meV_per_atom": 11, "magnetic_order": "none"}, "notes_on_the_results": {"notes": ["Within 1.5 eV of the Fermi level the density of states, per eV and atom and averaged over about 0.1 eV, is highest (1.14) at −0.85 eV. Within 1.5 eV of the Fermi level it is lowest (0.086) at +0.25 eV."]}, "run_times": {"this_property": ["Our DFT code, r²SCAN single point with density of states (4 atoms, 9×9×9 k-mesh, 4,352-point k-mesh for the density of states): 22 s on 4 vCPUs (AMD EPYC)."]}}